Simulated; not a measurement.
{"reaction": "[RuF₃(OH)₂(H₂O)]⁻ + e⁻ ⇌ [RuF₃(OH)₂(H₂O)]²⁻", "what": "Reduction of Ru(IV) with 3 × fluoride, at a net charge of −1, to Ru(III), with no proton", "ligand": {"name": "fluoride", "as_a_neutral_molecule": "HF", "SMILES_without_its_movable_protons,_and_with_its_donors_numbered": "[F-:1]"}, "about": "An equilibrium in water at 25 °C and infinite dilution, of the sort that decides what wet etches, cleans and polishes dissolve and keep in solution. A complex here has one central atom, and is given in its lowest form found, with whatever number of bound waters that has. Ions and ligands are crossed to fill series, so many of these species would really precipitate, polymerise or react further, or form too slowly to be seen, and none of that is considered.", "series": ["Reduction of M(IV) with 3 × fluoride, at a net charge of −1, to M(III), with no proton", "Reduction of Ru(IV) with 3 × L, at a net charge of −1, to Ru(III), with no proton", "Reduction of Ru(IV) with n × fluoride, at a net charge of −1, to Ru(III), with no proton", "Reduction of Ru(IV) with 3 × fluoride, at a net charge of q, to Ru(III), with no proton"], "method": {"solvent": "There are two models of the water, both inside a continuum. The fuller one gives each solute 12 explicit outer waters, beyond any that are bound to its centre. The other has no outer waters. The continuum has no hydrogen bonds, and hydrates small or highly charged ions too weakly, so without outer waters a reaction that neutralises charge is often too favourable by many powers of ten.", "structures": "The learned potential OrbMol-v2, with a cheap continuum and corrections from DFT, searched the number of bound waters, the donors, the protons' places, the shape and the conformation. The lowest forms were then relaxed in B3LYP-D4 by PySCF, in C-PCM water with SMD's radii, with def2-SVP on H to F, def2-TZVP on heavier atoms (less the main groups' f functions), and diffuse functions on N, chalcogens and halogens. They were ranked by their free energy in ωB97M-V, the main method, less 8 kJ/mol for each bound water, which is our estimate of its gain from outer waters. The lowest was given outer waters, as were any close second and any likely form with one or two more bound waters, which may last only among outer ones. The lowest of those was then taken, by that method and the potential's vibrations, or by DFT's own where those were in doubt. It's used in every method. The model with no outer waters uses the form from which that cluster was begun, which needn't be its own lowest. Except under its clusters, a species is described below as it is with no outer waters.", "outer_waters": "The learned potential searched about 250 arrangements of the outer waters on that form, and B3LYP-D4 relaxed the whole of the likeliest cluster in which the solute keeps its protons and ligands. Its vibrations are from one-sided differences of DFT's forces, less the potential's estimate of their anharmonic error. A solute X has the chemical potential of X(H₂O)₁₂, less that of (H₂O)₁₂ at a twelfth of the liquid's concentration. One minimum so stands for the liquid's many arrangements. Bound waters may come off as it relaxes, which leaves more than 12 outer ones, and those further ones are subtracted at water's own chemical potential. The solute's conformation isn't searched again among the waters, so it may keep an inner hydrogen bond that they would really open. A free ligand, or an ion with only water's ligands, usually has the mean of two or three independent searches. Any CCSD(T) value with outer waters is ωB97M-V's, plus what CCSD(T) changes in the reaction without them, in which each proton is for this counted as H₃O⁺ less H₂O. There is none if a species has another form among the waters.", "free_energies": "All methods share the terms for nuclear motion: a rigid rotor with B3LYP-D4's unscaled harmonic vibrations, from differences of its forces, with Grimme's free-rotor entropy for modes under about 100 cm⁻¹. Small imaginary wavenumbers, which waters' nearly free turns often give, count as real. The terms include the spin's multiplicity and the symmetry number, which for a complex and its clusters is that of its donors on the nearest ideal polyhedron, halved if it's chiral and its ligand isn't. A linear complex has the whole molecule's, if that is larger. Other forms, conformers and orbital degeneracy aren't counted. Solutes are at 1 mol/L, and water is the pure liquid.", "stand_ins": "So it searched again, with a closed-shell element standing in for the centre, for the forms and outer waters of [RuF₃(OH)₂(H₂O)]⁻, and for the forms and outer waters of [RuF₃(OH)₂(H₂O)]²⁻. DFT relaxed both results with the real element, and the second was taken if it was clearly lower or a new form.", "energies": "Final energies are single points by PySCF, in the def2-TZVPD basis with density fitting, in SMD's continuum of water at 25 °C, with SMD18's radii for Br and I and at least 2 Å for each metal. Elements past Kr have def2's scalar-relativistic core potentials, and there is no other relativity, no spin–orbit coupling and no counterpoise correction. The second continuum is C-PCM, with 1.2 times the van der Waals radii (1.32 Å for H, and at least 2.4 Å for metals) and no surface tensions. The values in a vacuum are on the same structures. There most ions with two or more negative charges don't bind their last electrons, which only the basis holds in. Open shells are unrestricted. Several fillings of the centre's open shell were tried where its levels lie close.", "water": "With outer waters, a water molecule's chemical potential is the step from (H₂O)₁₂ to (H₂O)₁₃, by the means of about 16 searches of each. Without them, it's that of one molecule in the continuum, at 55.34 mol/L.", "protons": "With outer waters, the proton's chemical potential is calculated, as the step from (H₂O)₁₂ to H⁺(H₂O)₁₂. Without them it isn't calculated: its hydration free energy is −1112.5 kJ/mol, which Tissandier and colleagues derived from measurements (as given by Kelly, Cramer and Truhlar, J. Phys. Chem. B 111, 408).", "electrons": "The electron is at the standard hydrogen electrode, with H₂ gas at 1 bar calculated in the same method.", "properties": "Charges, spins and Wiberg's bond orders are of ωB97M-V's orbitals in SMD, in intrinsic atomic orbitals that are built on the free atoms' Hartree–Fock orbitals. The frontier levels are that calculation's too, where the lowest empty one is often a diffuse state, and the dipole is about the centre of mass.", "tests": "Of 464 species that were searched again with twice the starts, 13 came out over 14 kJ/mol lower with outer waters, which is 2.5 powers of ten in a constant, and 13 as much higher. The largest fall was 25 kJ/mol. Of 925 searches of outer waters on ions that had several, 1 ended over 25 kJ/mol above their middle one, or the lower of two. Such a stray is left out, but wouldn't be noticed in a complex with a ligand, which nearly always has only one. In 189 reactions with no outer waters, ωB97M-V/def2-QZVPPD was 2.9 kJ/mol from the main method on average (4.2% of their free energies' mean size). In 189 reactions with no outer waters, ωB97M-V by Psi4 was 0.9 kJ/mol from the main method on average (1.3% of their free energies' mean size).", "runs": "The runs below include those on rival forms, whose warnings needn't apply to the forms that are used."}, "results": [{"model": "with 12 outer waters", "equation": "[RuF₃(OH)₂(H₂O)]⁻ + e⁻ ⇌ [RuF₃(OH)₂(H₂O)]²⁻", "known_error": "Against 76 potentials that were measured, or follow from measured constants, ωB97M-V's values with 12 outer waters were 0.20 V off on average (34% of their mean size), with a mean error of +0.12. The other methods' average misses were: PBE0-D3(BJ) 0.19, r²SCAN-D4 0.31, CCSD(T) 0.08 (on 12). Between like-charged cases that differ only in the ion or the ligand, the 104 changes were off by 35% of their measured mean size, and 96% of the 83 of 0.2 V or more had the right sign. Within one oxidation state, the 46 changes were off by 14% of their measured mean size, and 100% of the 35 of 0.2 V or more had the right sign. The check of ωB97M-V, whose marks were 0.3 V, 50% and 85%, was passed. For the 4 with this case's charges, the mean error was +0.44. Too few have this ion or this ligand to give an error for those.", "scatter": "Independent searches of one solute's outer waters scatter by about 6 kJ/mol, which here is a standard deviation of about 0.08 in the value.", "standard potential against the hydrogen electrode, in V": {"ωB97M-V": 0.44, "PBE0-D3(BJ)": 0.17, "r²SCAN-D4": -0.2}, "agreement": "The 3 methods differ in sign, and span 0.64, or 145% of ωB97M-V's value. They share the structures and the model of the water, whose errors aren't in that spread."}, {"model": "with no outer waters", "equation": "[RuF₃(OH)₂(H₂O)]⁻ + e⁻ ⇌ [RuF₃(OH)₂(H₂O)]²⁻", "known_error": "Against 76 potentials that were measured, or follow from measured constants, ωB97M-V's values with no outer waters were 0.47 V off on average (83% of their mean size), with a mean error of +0.43. The other methods' average misses were: PBE0-D3(BJ) 0.36, r²SCAN-D4 0.27, LC-ωPBE-D3(BJ) 0.44, CCSD(T) 0.29 (on 12). Between like-charged cases that differ only in the ion or the ligand, the 104 changes were off by 29% of their measured mean size, and 99% of the 83 of 0.2 V or more had the right sign. Within one oxidation state, the 46 changes were off by 18% of their measured mean size, and 100% of the 35 of 0.2 V or more had the right sign. The check of ωB97M-V, whose marks were 0.3 V, 50% and 85%, was missed. For the 4 with this case's charges, the mean error was +0.18. Too few have this ion or this ligand to give an error for those.", "standard potential against the hydrogen electrode, in V": {"ωB97M-V": 0.02, "PBE0-D3(BJ)": -0.48, "r²SCAN-D4": -0.86, "LC-ωPBE-D3(BJ)": -0.27}, "agreement": "The 4 methods differ in sign, and span 0.88. They share the structures and the model of the water, whose errors aren't in that spread.", "in_another_continuum": {"ωB97M-V in C-PCM": -0.14}}], "free_energy's_parts_kJ_per_mol, with H₂ as the reductant": {"ωB97M-V energy in a vacuum": 1768.6, "ωB97M-V SMD solvation": -634.1, "the protons' cited hydration": -1112.5, "B3LYP-D4 nuclear motion, with spin and symmetry": -24.1, "total with no outer waters": -2.0, "ωB97M-V change to the model with outer waters": -40.0, "total with 12 outer waters": -42.0}, "species": [{"species": "[RuF₃(OH)₂(H₂O)]⁻", "spin": "triplet", "spins_tried": ["triplet", "singlet"], "ωB97M-V_⟨S²⟩": 2.009, "coordination_number": 6, "shape": "octahedral", "opposite_each_other": ["F and F", "F and OH", "H₂O and OH"], "bonds_to_the_centre": [{"donor": "F", "B3LYP-D4_lengths_Å": [1.921, 1.923, 2.007], "ωB97M-V_bond_orders": [0.52, 0.52, 0.37]}, {"donor": "OH", "B3LYP-D4_lengths_Å": [1.918, 1.945], "ωB97M-V_bond_orders": [0.75, 0.67]}, {"donor": "H₂O", "B3LYP-D4_lengths_Å": [2.142], "ωB97M-V_bond_orders": [0.25]}], "ωB97M-V_charges_e": {"Ru": 1.78, "F, on average": -0.66, "OH, on average": -0.49, "H₂O": 0.17}, "ωB97M-V_spin_on_the_centre": 1.64, "most_positive_proton": {"on": "O", "ωB97M-V_charge_e": 0.442, "B3LYP-D4_bond_length_Å": 0.973}, "ωB97M-V_levels_eV": {"highest filled": -9.381, "lowest empty": -0.73}, "ωB97M-V_dipole_D": 7.1, "ωB97M-V_SMD_solvation_energy_kJ_per_mol": -342.2, "B3LYP-D4_zero_point_energy_kJ_per_mol": 152.9, "symmetry_number": 1, "searched": {"relaxations by the learned potential": 704, "constitutions ranked by DFT": 30, "forms that DFT began to relax": 39}, "other_forms": [{"form": "[RuF₃(OH)₂(H₂O)]⁻", "spin": "singlet", "shape": "octahedral", "donors": {"F": 3, "OH": 2, "H₂O": 1}, "free_energy_above_it_with_no_outer_waters_kJ_per_mol": {"ωB97M-V": 52.4, "PBE0-D3(BJ)": 66.0, "r²SCAN-D4": 68.2, "LC-ωPBE-D3(BJ)": 68.9}}], "B3LYP-D4_harmonic_wavenumbers_cm⁻¹": "122 156 169 199 207 221 229 247 265 284 291 344 358 451 501 506 524 577 616 709 919 1080 1578 3725 3734 3743 3801", "B3LYP-D4_atoms_Å": "Ru 0.000 0.000 0.000; F 0.499 0.967 1.686; F -0.582 1.680 -0.732; F 0.444 -1.653 0.873; O -0.589 -0.949 -1.592; O -1.978 -0.262 0.779; O 1.797 0.253 -0.622; H 0.110 -1.028 -2.262; H -2.270 0.419 1.409; H -2.680 -0.334 0.109; H 1.936 -0.156 -1.494", "its_clusters_with_outer_waters": [{"hydrogen_bonds_given_to_the_outer_waters": 4, "hydrogen_bonds_taken_from_them": 7, "ωB97M-V_charge_on_them_e": -0.15, "B3LYP-D4_bonds_to_the_centre_Å": {"F": [1.929, 1.946, 2.001], "OH": [1.927, 1.951], "H₂O": [2.079]}, "ωB97M-V_chemical_potential_less_that_with_no_outer_waters_kJ_per_mol": -25.9}], "the_first_cluster's_B3LYP-D4_atoms_Å": "Ru 0.000 0.000 0.000; F 0.584 0.274 1.894; F 0.663 1.791 -0.374; F -0.738 -1.718 0.476; O -0.600 -0.248 -1.840; O -1.828 0.862 0.489; O 1.731 -0.768 -0.356; H 0.125 -0.594 -2.397; H -2.321 0.438 1.256; H -2.488 1.019 -0.248; H 1.954 -0.753 -1.313; O -3.048 -1.384 -2.147; H -3.164 -1.634 -3.076; H -2.111 -1.066 -2.079; O 1.917 -0.481 -3.137; H 2.503 -0.809 -3.835; H 1.873 0.502 -3.238; O -0.849 -0.471 4.009; H -0.530 -1.380 4.212; H -0.279 -0.176 3.261; O 0.580 -3.715 1.793; H 0.034 -3.058 1.313; H 1.497 -3.392 1.639; O -3.087 -0.235 2.537; H -2.320 -0.413 3.148; H -3.424 -1.109 2.289; O -1.406 1.899 -3.263; H -1.137 1.073 -2.777; H -1.712 1.610 -4.135; O 2.976 -2.392 1.343; H 3.757 -2.779 0.920; H 2.577 -1.766 0.676; O -3.608 1.238 -1.464; H -3.045 1.688 -2.124; H -3.609 0.300 -1.770; O 2.863 -1.748 4.078; H 2.959 -1.934 3.120; H 2.013 -2.175 4.313; O 0.302 -2.967 4.377; H 0.021 -3.695 4.951; H 0.345 -3.338 3.455; O -1.112 3.821 -1.165; H -0.505 3.192 -0.730; H -1.350 3.347 -1.984; O 1.465 2.227 -3.005; H 0.540 2.260 -3.324; H 1.347 2.159 -2.036"}, {"species": "[RuF₃(OH)₂(H₂O)]²⁻", "spin": "doublet", "spins_tried": ["doublet", "quartet"], "ωB97M-V_⟨S²⟩": 0.752, "coordination_number": 6, "shape": "octahedral", "opposite_each_other": ["F and H₂O", "F and OH", "F and OH"], "bonds_to_the_centre": [{"donor": "F", "B3LYP-D4_lengths_Å": [2.049, 2.058, 2.06], "ωB97M-V_bond_orders": [0.36, 0.33, 0.33]}, {"donor": "OH", "B3LYP-D4_lengths_Å": [1.994, 1.994], "ωB97M-V_bond_orders": [0.56, 0.56]}, {"donor": "H₂O", "B3LYP-D4_lengths_Å": [2.161], "ωB97M-V_bond_orders": [0.26]}], "ωB97M-V_charges_e": {"Ru": 1.41, "F, on average": -0.77, "H₂O": 0.15, "OH, on average": -0.63}, "ωB97M-V_spin_on_the_centre": 0.88, "most_positive_proton": {"on": "O", "ωB97M-V_charge_e": 0.432, "B3LYP-D4_bond_length_Å": 0.972}, "ωB97M-V_levels_eV": {"highest filled": -7.674, "lowest empty": 0.95}, "ωB97M-V_dipole_D": 7.32, "ωB97M-V_SMD_solvation_energy_kJ_per_mol": -976.3, "B3LYP-D4_zero_point_energy_kJ_per_mol": 146.9, "symmetry_number": 1, "searched": {"relaxations by the learned potential": 704, "constitutions ranked by DFT": 26, "forms that DFT began to relax": 38}, "other_forms": [{"form": "[RuF₃(OH)₂]²⁻", "spin": "quartet", "shape": "square pyramidal", "donors": {"F": 3, "OH": 2}, "free_energy_above_it_with_no_outer_waters_kJ_per_mol": {"ωB97M-V": 45.4, "PBE0-D3(BJ)": 19.9, "r²SCAN-D4": 16.7, "LC-ωPBE-D3(BJ)": 25.5}}], "B3LYP-D4_harmonic_wavenumbers_cm⁻¹": "99 123 137 169 180 185 211 224 225 230 315 348 359 383 400 438 478 530 561 657 833 855 1593 3725 3746 3751 3796", "B3LYP-D4_atoms_Å": "Ru 0.000 0.000 0.000; F -0.381 0.925 1.798; F 1.372 -1.167 1.001; F -1.478 -1.396 0.256; O 1.556 1.470 -0.294; O 0.474 -0.906 -1.712; O -1.317 1.204 -0.890; H -0.137 -1.651 -1.822; H 1.333 2.106 -0.994; H -2.159 0.728 -0.954; H 1.646 2.010 0.510", "its_clusters_with_outer_waters": [{"hydrogen_bonds_given_to_the_outer_waters": 3, "hydrogen_bonds_taken_from_them": 9, "ωB97M-V_charge_on_them_e": -0.55, "B3LYP-D4_bonds_to_the_centre_Å": {"F": [2.039, 2.066, 2.078], "OH": [1.994, 2.005], "H₂O": [2.121]}, "ωB97M-V_chemical_potential_less_that_with_no_outer_waters_kJ_per_mol": -72.9}], "the_first_cluster's_B3LYP-D4_atoms_Å": "Ru 0.000 0.000 0.000; F -1.062 0.771 1.595; F 1.051 -1.105 1.353; F -1.386 -1.535 -0.205; O 1.414 1.561 0.244; O 1.083 -0.834 -1.467; O -1.053 1.138 -1.255; H 0.944 -1.799 -1.413; H 1.810 1.920 -0.601; H -1.810 0.644 -1.606; H 1.001 2.326 0.710; O 0.189 -3.603 -0.862; H -0.446 -2.933 -0.518; H -0.260 -3.961 -1.657; O -3.438 1.995 1.295; H -2.632 1.440 1.410; H -3.163 2.620 0.595; O 0.150 -0.616 -3.945; H 0.556 -0.679 -3.030; H 0.656 -1.231 -4.497; O 3.587 -0.184 -1.749; H 3.987 -0.730 -2.441; H 2.626 -0.491 -1.674; O -1.366 -4.335 -3.126; H -0.867 -4.366 -3.956; H -1.719 -3.409 -3.076; O 2.564 2.373 -2.027; H 1.777 2.298 -2.624; H 3.040 1.516 -2.111; O 3.697 -1.062 0.986; H 3.792 -0.772 0.056; H 2.720 -1.074 1.131; O -2.643 3.795 3.337; H -3.052 3.166 2.700; H -1.726 3.851 3.012; O -0.190 3.287 1.693; H -0.723 3.605 0.931; H -0.553 2.381 1.837; O 0.209 2.132 -3.412; H 0.287 1.291 -3.907; H -0.279 1.834 -2.596; O -2.170 -1.731 -2.775; H -1.426 -1.308 -3.258; H -1.919 -1.647 -1.824; O -1.868 3.538 -0.514; H -1.908 4.132 -1.278; H -1.546 2.653 -0.863"}], "run_times": ["a search by a learned potential (OrbMol-v2, with a cheap continuum), with single points and forces by B3LYP-D4 in C-PCM water in PySCF, 4 runs (11 to 14 atoms): 141 to 311 s each on 8 vCPUs (AMD EPYC, Intel Xeon).", "relaxation of the likeliest forms by B3LYP-D4 in C-PCM water, in PySCF, 8 runs (11 atoms): 306 to 877 s each on 8 vCPUs (AMD EPYC).", "a search by a learned potential (OrbMol-v2, with a cheap continuum and a closed-shell stand-in for the centre), with single points and forces by B3LYP-D4 in C-PCM water in PySCF, 4 runs (11 atoms): 175 to 241 s each on 8 vCPUs (AMD EPYC).", "a search by a learned potential (OrbMol-v2, with a cheap continuum), with single points by B3LYP-D4 in C-PCM water in PySCF (3 atoms): 18 s on 8 vCPUs (AMD EPYC).", "relaxation of the likeliest forms by B3LYP-D4 in C-PCM water, in PySCF (3 atoms): 17 s on 4 vCPUs (AMD EPYC).", "vibrations by B3LYP-D4 in C-PCM water, in PySCF, 4 runs (2 to 11 atoms): 5 to 323 s each on 4 vCPUs (AMD EPYC, Intel Xeon).", "def2-TZVPD single points in PySCF, in four functionals in SMD water, and in ωB97M-V also in C-PCM and a vacuum, 21 runs (2 to 11 atoms): 5 to 403 s each on 4 vCPUs (AMD EPYC, Intel Xeon).", "vibrations by B3LYP-D4 in C-PCM water, in PySCF, 2 runs (11 atoms): 154 to 189 s each on 16 vCPUs (AMD EPYC).", "a search of outer waters by a learned potential (OrbMol-v2, with a cheap continuum), 2 runs (47 atoms): 699 to 755 s each on 32 vCPUs (AMD EPYC).", "relaxation with outer waters by B3LYP-D4 in C-PCM water, in PySCF, 4 runs (47 atoms): 1,173 to 1,628 s each on 16 vCPUs (AMD EPYC).", "a search of outer waters by a learned potential (OrbMol-v2, with a cheap continuum), with a closed-shell stand-in for the centre, 2 runs (47 atoms): 1,167 to 1,257 s each on 32 vCPUs (AMD EPYC).", "vibrations with outer waters by B3LYP-D4 in C-PCM water, in PySCF, 4 runs (47 atoms): 1,698 to 2,066 s each on 32 vCPUs (AMD EPYC).", "def2-TZVPD single points in PySCF, in three functionals in SMD water, 2 runs (47 atoms): 1,016 to 1,190 s each on 16 vCPUs (AMD EPYC).", "relaxation by B3LYP-D4 in C-PCM water, in PySCF (2 atoms): 17 s on 4 vCPUs (AMD EPYC)."]}